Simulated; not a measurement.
{"formula": "TlInSiF6", "space_group": "P3m1", "property": "spin–orbit splittings at the band edges", "method": {"name": "r²SCAN with spin–orbit coupling", "program": "dft", "known_error": "In our tests on 11 semiconductors with no atom heavier than tellurium, r²SCAN's split-off energies were typically 5% under the measured ones (in Carrier and Wei, arXiv:cond-mat/0403409), while its gaps are usually too narrow, and its spin splittings have had only one test against measurement (Sakano et al., arXiv:1205.3005)."}, "notes": ["The bands, and so the gap, were made self-consistent with spin–orbit coupling, with no atom moved.", "The remaining notes are on the crystal's structure and ground state.", "Without spin–orbit coupling, the gap in r²SCAN of a halide of Tl or Pb is typically about 10% too narrow.", "With spin–orbit coupling a gap in r²SCAN is usually too narrow, so it needn't be nearer the real one than the gap without."], "structure": {"cell": {"a": 5.718, "c": 4.946}, "sites": [["Tl", "1a", 0, 0, 0], ["In", "1b", "1/3", "2/3", 0.4183], ["Si", "1c", "2/3", "1/3", 0.6637], ["F", "3d", 0.5253, 0.4747, 0.8579], ["F", "3d", 0.8077, 0.1923, 0.4673]], "relaxed_in": "r²SCAN", "starting_structure": "a calculated one from the Alexandria database"}, "values": {"r²SCAN_gap_without_the_coupling_eV": 4.38, "r²SCAN_gap_with_the_coupling_eV": 4.0, "valence_top_at": "H", "conduction_bottom_at": "K", "valence_spin_splitting_meV": 2, "conduction_spin_splitting_meV": 440}, "ground_state": {"method": "r²SCAN", "program": "dft", "energy_above_hull_meV_per_atom": 10, "magnetic_order": "none"}, "notes_on_the_results": {"notes": ["Without the coupling, neither edge is a threefold level that lies clear of the other bands, so no split-off energy is given.", "Spins at the valence edge: the band's two branches lie 1.7 meV apart. The edge is a valley away from the k-points at which time reversal makes them meet, so it has no linear coefficient.", "Spins at the conduction edge: the band's two branches lie 442 meV apart, with their spins along [0 0 1]. The edge is a valley away from the k-points at which time reversal makes them meet, so it has no linear coefficient. Of such points the band comes nearest to the edge at L, 221 meV higher, near which its branches part by 2αk, with α of 1.60 eV Å along [2 1 −1], 0.42 along [0 1 0], and next to nothing at right angles to both."]}, "run_times": {"this_property": ["r²SCAN+SOC single point with band energies (9 atoms, 80 k-points, with a search for the band edges over many further k-points): 15 s on 16 vCPUs (Intel Xeon)."]}}